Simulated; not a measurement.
{"formula": "Si", "crystal": "Si", "space_group": "Fd-3m", "property": "how much a point defect lowers the lattice thermal conductivity", "of": {"defect": "Be on Si's site", "site": "8a (0.125, 0.125, 0.125)", "charge": 0, "unpaired_electrons": 0, "masses_amu": {"Be": 9.0, "Si": 28.1}, "1e20_per_cm3_as_percent_of_the_atoms": 0.2}, "method": {"programs": "VASP 6.6.1, with our own scripts for the relaxations and force constants", "steps": ["The defect's spin and starting structure were taken from a separate search of ours in VASP, among several structures.", "The aim was to relax it in r²SCAN in supercells of 64 and 216 sites, and in HSE06 and PBEsol in 64, and to take its force constants from moving the nearby atoms by ±0.02 Å, for its scattering of phonons. The runs have a cutoff of 420 eV and one k-point, away from Γ, but for r²SCAN's relaxation in the small supercell, which has 4 symmetric ones."], "sites_in_the_supercells": {"small": 64, "large": 216}}, "no_result": "Relaxed in r²SCAN, in the small supercell with 4 symmetric k-points, its highest filled level lies only 0.05 eV below the lowest empty one of that spin. Its vibrations would then mix those levels, which force constants don't describe.", "structure": {"host": {"cell_in_Å": {"r²SCAN": {"a": 5.44}, "HSE06": {"a": 5.432}, "PBEsol": {"a": 5.436}}, "sites_in_r²SCAN": [["Si", "8a", 0.125, 0.125, 0.125]], "origin_choice": 2, "starting_structure": "a measured one from the Crystallography Open Database"}}, "run_times": ["r²SCAN relaxation in VASP (64 atoms): 288 s on 32 vCPUs (Intel Xeon)."]}